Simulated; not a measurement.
{"reaction": "IrHF5 → IrF4 + HF", "what": "Reductive elimination of H–F from pentafluorohydridoiridium, in the gas", "about": "Each species is calculated as one uncharged molecule in vacuum, in its lowest form found, whatever its form in a real solid, liquid or vapour. Molecules are chosen to fill series, and some have never been made.", "series": ["Reductive elimination of H–F from MHF5, in the gas"], "method": {"program": "Our DFT code, in Gaussian basis sets, with all electrons and scalar relativity (X2C).", "structures": "Shapes, conformers and spins were searched with the learned potential OrbMol-v2. The lowest few of each spin were then relaxed in PBE0-D3(BJ), which also gave the harmonic vibrations. That used x2c-TZVPPall on C and H, and the energies' basis on other atoms.", "energies": "Single points on those structures, each with a search for lower electronic states, in x2c-TZVPPall (quadruple zeta from K on) with added diffuse functions, and with no counterpoise correction. Open shells are unrestricted, and so is a singlet where that lowers it. Each species has the spin that is lowest in ωB97M-V, which is the main method. ωB97M(2) is a double hybrid. Its second-order term can fail badly for a partly filled d shell, above all in the first row.", "CCSD(T)": "On restricted Hartree–Fock orbitals, in x2c-TZVPPall, plus MP2's change on going to x2c-QZVPPall with added diffuse functions. Hf to Hg instead have cc-pwCVTZ-PP and cc-pwCVQZ-PP, with core potentials. The valence is correlated, with any shells just under it, and the rest is frozen. It isn't extrapolated to a complete basis.", "ωB97M-V in PySCF": "A repeat in a second code, PySCF, on the same structures, in def2-TZVPPD, which has core potentials beyond Kr and otherwise no relativity.", "thermal_terms": "An ideal gas at 1 bar, of rigid rotors with PBE0-D3(BJ)'s unscaled harmonic vibrations. The entropy of modes under about 100 cm⁻¹ is damped by Grimme's formula. Only one conformer counts, so entropies and free energies of floppy molecules are rough. All the methods share these terms, and the spin–orbit shift.", "charges_and_bond_orders": "Intrinsic charges and spin populations come from our DFT code's own form of intrinsic atomic orbitals, and bond orders are Wiberg–Mayer indices in similar orbitals.", "spin_orbit_coupling": "Its shift is that of self-consistent two-component PBE0, in a triple-zeta basis with spin–orbit core potentials on heavy atoms. A light degenerate radical has its first-order lowering instead, and a free F, Cl or Br atom has its hydride's shift plus that lowering (an atom's from our DFT code's built-in PBE atom)."}, "check_against_measurements": "This reaction counts as unchecked, as the check had too few cases like it. On 16 measured enthalpies of reductive elimination (of H2, CH4, SiH4 or a halogen, mostly from groups 13 and 14), ωB97M-V is off by a mean of 11 kJ/mol (3.7%), and passes the marks that were set beforehand.", "check_of_the_search": "Of 139 random reactions that were searched again, with 2.5 times the effort and other random starts, 0 of 263 species and 2 of 32 saddles came out over 4 kJ/mol lower. The largest fall in a barrier was 41 kJ/mol (13%). The reaction enthalpies moved by a mean of 0.1 kJ/mol (0.04%). That leaves out 1 whose repeat hadn't ended.", "products_less_reactants": {"enthalpy_at_298_K_kJ_per_mol": {"ωB97M-V": -211.8, "PBE0-D3(BJ)": -179.8, "r²SCAN-D4": -123.2, "ωB97M(2)": -194.2, "CCSD(T)": -211.0, "ωB97M-V in PySCF": -217.5}, "agreement": "The 6 values agree on its sign. They span 94 kJ/mol, or 44% of ωB97M-V's.", "its_parts_kJ_per_mol": {"ωB97M-V electronic energy": -206.4, "spin–orbit shift": -6.6, "PBE0-D3(BJ) zero-point energy": -3.6, "heating to 298 K": 4.8}, "PBE0-D3(BJ)_entropy_at_298_K_J_per_mol_K": 141, "ωB97M-V_Gibbs_energy_at_1_bar_kJ_per_mol": {"298 K": -254, "500 K": -282, "700 K": -310}, "D3(BJ)_dispersion's_part_of_PBE0's_value_kJ_per_mol": 3.9}, "barrier": {"path": "One step, in the reactant's spin, in which a hydrogen moves from the centre to the ligand, which leaves. No other mechanism was searched, and one may be faster.", "search": "It's the lowest found in 80 tries with the learned potential OrbMol-v2, refined in PBE0-D3(BJ). It was followed downhill to both sides in PBE0-D3(BJ) too.", "check_against_measurements": "This reaction counts as unchecked, as the check had too few cases like it. A check on 9 measured activation energies (of β-hydride elimination from alkyls of B, Al and Ga, and of the decay of SiH4, Si2H6 and GeH4) missed its marks, as only 5 gave a saddle in PBE0. With ωB97M-V added for such saddles, 9 of the same cases give one, and ωB97M-V is off by a mean of 10 kJ/mol (6.3%), and most on Si2H6, whose saddle lies under its products. Its changes between like molecules are 83% off, and too few are clear for a verdict.", "from_the_separate_reactants_to_the_saddle_without_tunnelling": {"enthalpy_at_298_K_kJ_per_mol": {"ωB97M-V": 66.8, "PBE0-D3(BJ)": 76.6, "r²SCAN-D4": 89.7, "ωB97M(2)": 76.6, "CCSD(T)": 72.8, "ωB97M-V in PySCF": 63.8}, "agreement": "The 6 values agree on its sign. They span 26 kJ/mol, or 39% of ωB97M-V's.", "its_parts_kJ_per_mol": {"ωB97M-V electronic energy": 85.5, "spin–orbit shift": -11.5, "PBE0-D3(BJ) zero-point energy": -7.3, "heating to 298 K": 0.1}, "PBE0-D3(BJ)_entropy_at_298_K_J_per_mol_K": 13, "ωB97M-V_Gibbs_energy_at_1_bar_kJ_per_mol": {"298 K": 63, "500 K": 61, "700 K": 58}, "D3(BJ)_dispersion's_part_of_PBE0's_value_kJ_per_mol": 0.1}, "saddle_in_PBE0-D3(BJ)": {"imaginary_wavenumber_cm⁻¹": 1266, "breaking": [{"bond": "Ir–H", "length_Å": 1.633, "order": 0.53}, {"bond": "Ir–F", "length_Å": 1.988, "order": 0.47}], "forming": [{"bond": "F–H", "length_Å": 1.376, "order": 0.26}], "moving_hydrogen's_intrinsic_charge_e": 0.23, "centre's_intrinsic_charge_e": 2.02, "atoms_Å": "Ir 0.000 0.000 0.000; H 0.958 1.322 -0.053; F -0.537 0.442 -1.693; F -1.820 -0.108 0.685; F -0.144 1.913 0.521; F 0.362 -1.715 -0.558; F 0.760 -0.364 1.625"}}, "rates": {"method": "Transition-state theory for this one path, with no tunnelling or recrossing. It's capped where the step or its reverse would outrun the collisions of hard spheres 5 Å across. It's the forward rate alone, in the high-pressure limit, so a small molecule at a reactor's pressure can be far slower, and a surface far faster. The rates aren't checked against measurements, and an error of 10 kJ/mol changes one 8-fold at 300 °C. The methods share their entropies, whose error can be tenfold too, and isn't in the spread.", "200 °C": {"log10_of_the_rate_per_s": {"ωB97M-V": 6.3, "PBE0-D3(BJ)": 5.2, "r²SCAN-D4": 3.7, "ωB97M(2)": 5.2, "CCSD(T)": 5.6}, "spread_across_methods_in_powers_of_ten": 2.5, "in_ωB97M-V": {"set_by": "the saddle", "ΔH_kJ_per_mol": 66, "log10_of_the_prefactor_of_exp(−ΔH/RT)_per_s": 13.6}}, "300 °C": {"log10_of_the_rate_per_s": {"ωB97M-V": 7.6, "PBE0-D3(BJ)": 6.7, "r²SCAN-D4": 5.6, "ωB97M(2)": 6.7, "CCSD(T)": 7.1}, "spread_across_methods_in_powers_of_ten": 2.1, "in_ωB97M-V": {"set_by": "the saddle", "ΔH_kJ_per_mol": 66, "log10_of_the_prefactor_of_exp(−ΔH/RT)_per_s": 13.6}}, "400 °C": {"log10_of_the_rate_per_s": {"ωB97M-V": 8.6, "PBE0-D3(BJ)": 7.8, "r²SCAN-D4": 6.8, "ωB97M(2)": 7.8, "CCSD(T)": 8.1}, "spread_across_methods_in_powers_of_ten": 1.8, "in_ωB97M-V": {"set_by": "the saddle", "ΔH_kJ_per_mol": 65, "log10_of_the_prefactor_of_exp(−ΔH/RT)_per_s": 13.7}}}, "species": [{"species": "IrHF5", "name": "pentafluorohydridoiridium", "formula": "HF5Ir", "spin": "quartet", "⟨S²⟩_in_ωB97M-V": 3.762, "spins_tried": ["doublet", "quartet"], "electronic_energies_of_other_low_spins_over_this_one_kJ_per_mol": {"broken-symmetry doublet (a mixture of spins, with ⟨S²⟩ = 1.76 in ωB97M-V)": {"ωB97M-V": 52.6, "PBE0-D3(BJ)": 50.0, "r²SCAN-D4": 44.3, "ωB97M(2)": 48.6}}, "starts_relaxed": {"by the learned potential": 34, "by DFT, until clearly higher": 10}, "in_PBE0-D3(BJ)": {"bonds_to_the_centre": [{"ligand": "H", "count": 1, "distances_Å": {"Ir–H": 1.592}, "bond_order": 0.69, "relaxed_force_constant_N_per_m": 306, "ligand's_intrinsic_charge_e": -0.08}, {"ligand": "F", "count": 4, "distances_Å": {"Ir–F": 1.832}, "bond_order": 0.71, "relaxed_force_constant_N_per_m": 508, "ligand's_intrinsic_charge_e": -0.41}, {"ligand": "F", "count": 1, "distances_Å": {"Ir–F": 1.915}, "bond_order": 0.52, "relaxed_force_constant_N_per_m": 384, "ligand's_intrinsic_charge_e": -0.5}], "angles_degrees": {"F–Ir–F": [90, 92, 93, 175], "F–Ir–H": [87, 180]}, "centre's_charge_e": {"intrinsic": 2.23, "Bader": 2.5}, "centre's_intrinsic_spin_population": 1.92, "dipole_moment_D": 1.94, "highest_filled_level_eV": -10.87, "orbital_gap_eV": 3.97, "zero_point_energy_kJ_per_mol": 52.1, "entropy_at_298_K_J_per_mol_K": 364, "strongest_harmonic_infrared_bands_[cm⁻¹,km/mol]": [[135, 12], [257, 27], [615, 126], [702, 260], [756, 128]], "atoms_Å": "Ir 0.000 0.000 0.000; H 1.443 0.487 -0.462; F -0.588 0.416 -1.684; F -1.736 -0.589 0.553; F -0.321 1.722 0.534; F 0.470 -1.672 -0.581; F 0.737 -0.365 1.637"}}, {"species": "IrF4", "name": "iridium tetrafluoride", "formula": "F4Ir", "spin": "quartet", "⟨S²⟩_in_ωB97M-V": 3.759, "spins_tried": ["doublet", "quartet", "sextet"], "electronic_energies_of_other_low_spins_over_this_one_kJ_per_mol": {"broken-symmetry doublet (a mixture of spins, with ⟨S²⟩ = 1.70 in ωB97M-V)": {"ωB97M-V": 61.8, "PBE0-D3(BJ)": 59.0, "r²SCAN-D4": 53.1, "ωB97M(2)": 58.2}}, "starts_relaxed": {"by the learned potential": 42, "by DFT, until clearly higher": 17}, "in_PBE0-D3(BJ)": {"bonds_to_the_centre": [{"ligand": "F", "count": 4, "distances_Å": {"Ir–F": 1.83}, "bond_order": 0.74, "relaxed_force_constant_N_per_m": 524, "ligand's_intrinsic_charge_e": -0.46}], "angles_degrees": {"F–Ir–F": [90, 180]}, "centre's_charge_e": {"intrinsic": 1.83, "Bader": 2.1}, "centre's_intrinsic_spin_population": 2.16, "dipole_moment_D": 0.0, "highest_filled_level_eV": -10.01, "orbital_gap_eV": 4.21, "zero_point_energy_kJ_per_mol": 23.8, "entropy_at_298_K_J_per_mol_K": 332, "strongest_harmonic_infrared_bands_[cm⁻¹,km/mol]": [[201, 11], [250, 15], [731, 397]], "atoms_Å": "Ir 0.000 0.000 0.000; F -1.672 0.687 0.285; F 0.127 -0.429 1.775; F -0.127 0.429 -1.775; F 1.672 -0.687 -0.286"}}, {"species": "HF", "name": "hydrogen fluoride", "formula": "HF", "smiles": "F", "spin": "singlet"}], "run_times": ["search over shapes, conformers and spins, with the learned potential OrbMol-v2, 3 runs (2 to 7 atoms): 10 to 33 s each on 4 vCPUs (AMD EPYC, Intel Xeon).", "PBE0-D3(BJ) relaxations and vibrations, in our DFT code, 3 runs (2 to 7 atoms): 4 to 3,705 s each on 4 vCPUs (AMD EPYC).", "single points in four functionals, with PBE0's charges and bond orders, in our DFT code, 6 runs (2 to 7 atoms): 9 to 308 s each on 4 vCPUs (AMD EPYC, Intel Xeon).", "PBE0 single points without and with spin–orbit coupling, in our DFT code, 4 runs (2 to 7 atoms): 3 to 60 s each on 4 vCPUs (AMD EPYC, Intel Xeon).", "CCSD(T) in a triple-zeta basis, and MP2 in a quadruple-zeta one, in our DFT code, 2 runs (7 atoms): 720 to 850 s each on 16 vCPUs (AMD EPYC).", "CCSD(T) in a triple-zeta basis, and MP2 in a quadruple-zeta one, in our DFT code (5 atoms): 262 s on 8 vCPUs (AMD EPYC).", "CCSD(T) in a triple-zeta basis, and MP2 in a quadruple-zeta one, in our DFT code (2 atoms): 3 s on 4 vCPUs (AMD EPYC).", "search for the saddle point, with the learned potential OrbMol-v2, 2 runs (7 atoms): 123 to 175 s each on 4 vCPUs (AMD EPYC).", "PBE0-D3(BJ) saddle search and vibrations, in our DFT code (7 atoms): 1,448 s on 4 vCPUs (Intel Xeon)."]}